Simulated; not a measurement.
{"formula": "ZnS2", "space_group": "Pa-3", "property": "orbital make-up of the electronic states", "method": {"name": "r²SCAN, with Löwdin's projections of the states", "program": "our DFT code", "known_error": "In our tests on 61 crystals, our DFT code and VASP agreed within 0.05 eV on a centre and 1 point on a share nine times in ten, but another choice of orbitals often changes a share by 10 to 60% of itself, and typically moves a centre by 0.1 eV, or by 0.3 for an early metal's d and 0.7 for a metal's p."}, "notes": ["Our DFT code projects the states on free atoms' orbitals, made orthogonal by Löwdin's method, and our own script averages over energy, so counts and shares are approximate.", "A shell's centre is the mean energy of the middle 80% of its filled states, over all its element's atoms, and its marks are the means around their 10% and 90% points. Its count includes its share of the bonds, so a formally empty shell has one too.", "In our tests against measurement (in arXiv:1505.05245 and arXiv:2007.11150), r²SCAN put the d states of Zn and Cd 1.6 to 3.2 eV too high.", "Energies are from the valence-band top, and states are counted down to −17 eV. A shell may have gaps between its marks, so its centre is a mean and needn't be a level. Weight in a distant band can pull a mark far out, and the centre too.", "The shares of the highest filled and the lowest empty state are means over any states that are degenerate with them. Those within 0.3 eV can differ, since a flatter band nearby can outweigh that state.", "The remaining notes are on the crystal's structure and ground state.", "The gap in r²SCAN is typically 20 to 30% too narrow, by our tests."], "caution": "Some of these results are doubtful; see the notes after them.", "values": {"filled_shells": {"Zn 3d": {"electrons_per_atom": 10.0, "centre_eV": -6.97, "lower_mark_eV": -7.4, "upper_mark_eV": -6.2}, "S 3p": {"electrons_per_atom": 4.7, "centre_eV": -4.04, "lower_mark_eV": -8.0, "upper_mark_eV": -1.2}}, "shares_within_0.3_eV_of_the_valence_band_top_percent": {"S 3p": 92, "Zn 3d": 5, "the rest": 2}, "shares_within_0.3_eV_of_the_conduction_band_bottom_percent": {"S 3p": 58, "the rest": 42}, "shares_of_the_highest_filled_state_percent": {"S 3p": 93, "Zn 3d": 6, "the rest": 1}, "shares_of_the_lowest_empty_state_percent": {"S 3p": 52, "the rest": 47}}, "structure": {"cell": {"a": 5.949}, "sites": [["Zn", "4a", 0, 0, 0], ["S", "8c", 0.3994, 0.3994, 0.3994]], "relaxed_in": "r²SCAN", "starting_structure": "a calculated one from the Materials Project"}, "ground_state": {"method": "r²SCAN", "program": "our DFT code", "energy_above_hull_meV_per_atom": 145, "magnetic_order": "none"}, "notes_on_the_results": {"notes": ["The rest of the states lies in shells that aren't named, such as most elements' outer s, or in no orbital, as between the atoms. At the conduction-band bottom it is so large that the named shells are a poor description. Most metals' empty p shells aren't projected on, so their neighbours' counts and shares take in part of that weight."]}, "run_times": {"this_property": ["Our DFT code, r²SCAN single point with density of states (12 atoms, 5×5×5 k-mesh, 10×10×10 k-mesh for the density of states): 13 s on 16 vCPUs (AMD EPYC)."]}}